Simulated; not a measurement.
{"formula": "Ba2MgAlSi2", "space_group": "Ibam", "property": "magnetic ground state among collinear orders", "method": {"name": "r²SCAN", "program": "dft", "known_error": "On metals with no moment on V to Ni or in an f shell in our tests, it told rightly whether a magnet has a net moment or is an antiferromagnet in 4 of 7, gave moments to 7 of 18 that have no magnetic order, and made weak magnets' moments several times too large. Its competing phases and elements may have used any of our builds. Put on one zero, their energies agreed within 0.13 meV per atom in nine of ten, but about one magnetic run in fifty ended in another state."}, "notes": ["The moments are spins alone, and a site's is that within a sphere whose radius is about 0.4 of its atom's shortest bond.", "The polarisation is averaged over about 0.1 eV."], "caution": "Some of these results are doubtful; see the notes after them.", "values": {"magnetic_order": "ferromagnetic", "kind_of_order_is_decided_in_this_method": false, "net_moment_μB_per_formula_unit": 0.67, "magnetisation_T": 0.048, "site_moments_μB": {"Ba": 0.09}, "spin_polarisation_at_fermi_level_percent": 70, "list_of_orders": [{"order": "parallel spins", "energy_meV_per_magnetic_atom": -3.3}, {"order": "no moments", "energy_meV_per_magnetic_atom": 6.6}]}, "structure": {"cell": {"a": 6.399, "b": 15.868, "c": 6.393}, "sites": [["Ba", "8j", 0.2501, 0.1694, 0], ["Mg", "4a", 0, 0, 0.25], ["Al", "4b", 0.5, 0, 0.25], ["Si", "8j", 0.2342, 0.4071, 0]], "relaxed_in": "r²SCAN", "starting_structure": "a calculated one from the Alexandria database"}, "ground_state": {"method": "r²SCAN", "program": "dft", "energy_above_hull_meV_per_atom": 63}, "notes_on_the_results": {"notes": ["By their coarse meshes of k-points, the list's energies can be several meV off.", "The magnetic order is undecided, since the lowest states are too close to rank with confidence. One of them has no moments, and the values are for another. DFT often gives a metal weak moments that the real one lacks, so this one's may not be real.", "No state is clearly lower than this one, of those found from seven collinear starts. The list's distances and energies, per Ba, are from rougher runs with fewer k-points, on the structure relaxed from parallel spins. With the two compared states relaxed and with the full k-points, the best other state lies 2.4 meV per Ba higher. Most of the moment lies outside the spheres of the atoms that count as magnetic, so these energies aren't couplings between those atoms' spins. One rougher run, whose opposed spins are slight within the atomic spheres, ended 3.3 meV per Ba above parallel spins, and isn't counted among the other states."]}}